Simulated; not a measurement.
{"formula": "Sc3Zr2Si3", "space_group": "P6_3/mcm", "property": "plasma frequency and Fermi velocity", "method": {"name": "r²SCAN", "program": "The DFT code and BoltzTraP2 26.3.1", "known_error": "In our tests on 28 metals, its plasma frequencies missed the measured ones by 13% in the median and were mostly too high, most of all in the magnets Fe and FeSn, at 1.7 and 2.6 times the measured."}, "notes": ["BoltzTraP2 interpolated the bands from 396 irreducible k-points. The sums over the Fermi surface are at 300 K, without spin–orbit coupling. The plasma frequency is Drude's, unscreened. All electrons are taken to have one mean free path λ, which isn't calculated. Correlations that make electrons heavier are left out."], "values": {"plasma_frequency_eV": 2.78, "rms_fermi_velocity_1e5_m_per_s": 2.64, "resistivity_times_mean_free_path_1e-16_ohm_m2": 18.3, "lowest_plasma_frequency_eV": 2.5, "highest_plasma_frequency_eV": 3.26, "resistivity_times_mean_free_path_along_best_axis_1e-16_ohm_m2": 13.8, "resistivity_times_mean_free_path_along_worst_axis_1e-16_ohm_m2": 22.0}, "structure": {"cell": {"a": 7.941, "c": 5.758}, "sites": [["Sc", "6g", 0.2445, 0, 0.25], ["Zr", "4d", "1/3", "2/3", 0], ["Si", "6g", 0.6055, 0, 0.25]], "relaxed_in": "r²SCAN", "starting_structure": "a calculated one, made by putting other elements into a structure from the Materials Project or the Crystallography Open Database and relaxing it with the learned potential PET-OMat"}, "ground_state": {"method": "r²SCAN", "program": "dft", "energy_above_hull_meV_per_atom": 50, "magnetic_order": "none"}, "notes_on_the_results": {"notes": ["The plasma frequency is 2.50 eV in the ab plane and 3.26 along c, with a root mean square of 2.78. On their own k-mesh, these sums have 0.83 states per eV and atom at the Fermi level.", "The resistivity times λ is 22.0 × 10⁻¹⁶ Ω m² in the ab plane and 13.8 along c, with a harmonic mean of 18.3."]}, "run_times": {"this_property": ["r²SCAN single point with band energies, 7 runs (16 atoms, 175 k-points): from 8 s (bands at 35 k-points) to 29 s (bands at 320 k-points) on 16 vCPUs (AMD EPYC), summing to 2.2 min.", "BoltzTraP2, band interpolation and Boltzmann transport, 4 runs (16 atoms): from 3 s (8 bands, 35 irreducible k-points) to 5 s (9 bands, 396 irreducible k-points) on 4 vCPUs (AMD EPYC), summing to 14 s.", "Together these used 36 vCPU-minutes."]}}